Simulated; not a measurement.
{"series": "A vacancy of O, in a stack of amorphous HfO₂ between TiN(111) electrodes with 5.2 more O per nm², by its depth", "what_changes": "its depth", "about": "These values are gathered from the members' own records, and the series may have further members that aren't given here. A pair of members is compared in the methods that have both. The methods disagree on it if two put it in opposite orders, each by more than any stated margin, and it's otherwise too close to tell if one is within that margin. Signs are counted likewise. A percentage is null where the mean size is within the margin. Agreement between methods doesn't show that they're right.", "quantities": [{"quantity": "the formation energy at the electrode's Fermi level, with atoms from their elements, in eV"}, {"quantity": "the shift of the electron barrier at the nearer interface, in eV", "methods_and_checks": ["Plane-wave PAW DFT, with waves that fade out about a cutoff of 510 eV and end at 561, a shifted 2×2×1 k-mesh and 0.2 eV of Gaussian smearing, extrapolated to none. The meta-GGA r²SCAN relaxed all the atoms, and so did the screened hybrid HSE06 for a defect that was put over 3.5 Å into the oxide. The other values, with the meta-GGA LAK's and the GGA PBEsol's, are single points on r²SCAN's structures. Each functional's last run had a search for lower electronic states, and a free spin unless a note says otherwise. A hybrid gives the oxide the widest gap of these, and is the least suited to the metal. Against 10 measured barriers for electrons, in stacks with stoichiometric interfaces, HSE06 was 1.34 eV off on average (42% of their size), mostly too low. That failed our check, as it did no better between like cases than predicting no change. Against 8 measured barriers for electrons, in stacks with oxidised interfaces, HSE06 was 0.80 eV off on average (25% of their size), mostly too low. That failed our check, as it did no better between like cases than predicting no change. A defect's shift of the barrier had the measured sign in 9 of 9 cases in HSE06, as a median over sites, though 7 of those medians were under 0.1 eV. No formation energy or size of a shift was checked. The members also differ in their sites' own bonding. The cell is neutral, so any charge on the defect comes from the electrodes, whose Fermi level sets it. Every value is for this cell's 8.6 × 10¹³ defects per cm², with no correction to a lone defect. Inside the oxide that density favours smaller charges, lowers a positive defect's levels and raises a negative one's. No value has vibrations or temperature. The Ti-ended electrode has taken more than the further oxygen, and has left three or four neutral O vacancies through the film, so this oxide is reduced, and most of its inner sites lie near one. "], "members": [{"member": "1.3 Å from the electrode's outer plane at interface 1, where O268 had three Ti and one Hf", "note": "In r²SCAN N83 has left its own site and taken the O's, so the values include that move, and the vacancy is no longer at the place given. The barrier's shift is this form's, and not the defect's in general. In r²SCAN another form, in which no atom has left its site, is 0.11 eV higher, and at this cell's density shifts it by −0.06 eV instead of +0.18. In PBEsol the oxide's inner atoms hold a little charge at the Fermi level, in the tails of the electrode's states or in states of their own. The clean oxide has filled states of its own in its gap, 0.7 and 1.3 eV under the Fermi level in r²SCAN. With a free spin HSE06 makes a false magnet of this electrode (0.12 μB on its average atom), so its values here have no spin.", "HSE06": 0.23, "LAK": 0.19, "r²SCAN": 0.18, "PBEsol": 0.14}, {"member": "3.6 Å from the electrode's outer plane at interface 1, in the amorphous HfO₂, where O227 had four Hf", "note": "In HSE06 and r²SCAN the bonding also changed over 5 Å from the defect (Ti100–O265 and Hf108–O220), which is particular to this model, and the bands' shifts include that dipole. The clean oxide has filled states of its own in its gap, 0.7 and 1.3 eV under the Fermi level in r²SCAN. With a free spin HSE06 makes a false magnet of this electrode (0.12 μB on its average atom), which its values here include. In HSE06 the spins of far atoms differ from the clean stack's, which adds noise to that energy.", "HSE06": -0.04, "LAK": -0.06, "r²SCAN": -0.05}, {"member": "1.6 Å from the electrode's outer plane at interface 2, where O275 had three Hf and three Ti", "note": "In LAK, r²SCAN and PBEsol the oxide's inner atoms hold a little charge at the Fermi level, in the tails of the electrode's states or in states of their own. The clean oxide has filled states of its own in its gap, 0.7 and 1.3 eV under the Fermi level in r²SCAN. With a free spin HSE06 makes a false magnet of this electrode (0.12 μB on its average atom), so its values here have no spin.", "HSE06": -0.24, "LAK": -0.18, "r²SCAN": -0.17, "PBEsol": -0.12}], "agreement": {"margin": 0.02, "all methods": {"on_each_member's_sign": {"agree": 3, "disagree": 0}, "on_each_pair's_order": {"agree": 3, "disagree": 0}}, "LAK against HSE06": {"on_each_member's_sign": {"agree": 3, "disagree": 0}, "on_each_pair's_order": {"agree": 3, "disagree": 0}, "mean_difference": 0.0, "mean_absolute_difference_as_percent_of_the_mean_size": 23.5, "mean_absolute_difference_in_changes_between_members_as_percent_of_their_mean_size": 21.3}, "r²SCAN against HSE06": {"on_each_member's_sign": {"agree": 3, "disagree": 0}, "on_each_pair's_order": {"agree": 3, "disagree": 0}, "mean_difference": 0.00333, "mean_absolute_difference_as_percent_of_the_mean_size": 25.5, "mean_absolute_difference_in_changes_between_members_as_percent_of_their_mean_size": 25.5}, "PBEsol against HSE06": {"on_each_member's_sign": {"agree": 2, "disagree": 0}, "on_each_pair's_order": {"agree": 1, "disagree": 0}, "mean_difference": 0.015, "mean_absolute_difference_as_percent_of_the_mean_size": 44.7, "mean_absolute_difference_in_changes_between_members_as_percent_of_their_mean_size": 44.7}}}]}